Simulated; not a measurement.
{"formula": "Ca3In2N4", "space_group": "C2/c", "property": "relaxed structure and formation energy", "method": {"name": "r²SCAN", "program": "dft", "known_error": "On compounds other than oxides and halides in our tests, it missed measured formation enthalpies by 0.06 eV per atom and volumes by 1.6% on average. Its competing phases and elements may have used any of our builds. Put on one zero, their energies agreed within 0.13 meV per atom in nine of ten, but about one magnetic run in fifty ended in another state."}, "notes": ["A learned potential took the relaxation's first steps, and DFT finished it. No distortion of lower symmetry was looked for, except any that an order of spins or orbitals brings, so the crystal may be unstable against one.", "The hull is built from a list of measured and predicted phases of these elements, in the same method. Most of those were relaxed by a learned potential and then loosely by DFT, which in a few left the potential's cell as it was.", "A label such as Ca1 counts that element's sites, in the structure's order.", "The formation energy is relative to fcc Ca, tetragonal In and N₂ molecules.", "The relaxed crystal is itself among the listed phases, one from the Materials Project.", "The gap in r²SCAN is typically 20 to 30% too narrow, by our tests."], "values": {"formation_energy_eV_per_atom": -0.626, "energy_above_hull_meV_per_atom": 91, "cohesive_energy_eV_per_atom": 3.98, "band_gap_eV": 1.34, "gap_is_direct": true, "least_direct_gap_eV": 1.34, "density_g_per_cm3": 4.78, "volume_Å3_per_atom": 15.67, "magnetic_order": "none", "dimensions_of_bonding": 3, "is_polar": false, "nearest_neighbours_Å": {"In–N": 2.14, "Ca–N": 2.38}, "neighbours": {"Ca1": "6 N (2 at 2.38, 2 at 2.69 and 2 at 2.73 Å, the nearest two 173° apart) [CaN₆ octahedron, uneven bonds, angles 83 to 98°]", "Ca2": "6 N (5 at 2.41 to 2.74 and 1 at 3.22 Å), 2 In at 3.04 and 3.09 Å and 1 Ca at 3.10 Å [CaN₆ octahedron, uneven bonds, angles 80 to 102°]", "In": "4 N at 2.14 to 2.25 Å and 1 In at 2.85 Å [InN₄ tetrahedron, angles 101 to 123°]", "N1": "2 In at 2.22 and 2.25 Å and 5 Ca (4 at 2.44 to 2.74 and 1 at 3.22 Å)", "N2": "2 In at 2.14 and 2.15 Å (115° apart) and 4 Ca at 2.38 to 2.73 Å"}, "lowest_mixture_of_other_formulas": [{"formula": "CaInN", "space_group": "Cmcm", "share_of_atoms": 0.667, "formation_energy_eV_per_atom": -0.752, "structure_is_from": "our own calculations"}, {"formula": "CaN2", "space_group": "I4/mmm", "share_of_atoms": 0.333, "formation_energy_eV_per_atom": -0.648, "structure_is_from": "the Materials Project"}], "energy_above_that_mixture_meV_per_atom": 91}, "structure": {"cell": {"a": 10.938, "b": 8.686, "c": 5.939, "beta": 90.38}, "sites": [["Ca", "4e", 0, 0.1117, 0.25], ["Ca", "8f", 0.111, 0.3677, 0.9501], ["In", "8f", 0.2005, 0.1203, 0.6151], ["N", "8f", 0.1083, 0.3362, 0.4903], ["N", "8f", 0.1496, 0.0946, 0.9608]], "relaxed_in": "r²SCAN", "before_relaxation": {"source": "a calculated one from the Alexandria database", "space_group": "C2/c", "cell": {"a": 11.02, "b": 8.763, "c": 6.008, "beta": 90.34}, "sites": [["Ca", "4e", 0, 0.1113, 0.25], ["Ca", "8f", 0.1108, 0.3673, 0.9473], ["In", "8f", 0.2012, 0.1199, 0.616], ["N", "8f", 0.1077, 0.3366, 0.4935], ["N", "8f", 0.1493, 0.0953, 0.9617]]}}, "notes_on_the_results": {"notes": ["Through its 6 N, Ca1 shares faces with 2 Ca, edges with 2 Ca and 4 In, and corners with 10 Ca (Ca–N–Ca 122 to 139°) and 4 In. Through its 6 N, Ca2 shares a face with 1 Ca, edges with 6 Ca and 3 In, and corners with 7 Ca (Ca–N–Ca 122 to 169°) and 6 In. Through its 4 N, In shares edges with 5 Ca and 1 In, and corners with 8 Ca and 2 In (In–N–In 115°).", "Learned potentials relaxed some other structures of this formula and put them higher, and DFT didn't calculate them. The nearest is in space group Pnna, and is estimated to lie about 90 meV per atom higher.", "No moments survive from a start with parallel spins.", "The band gap is direct, at Γ."]}, "run_times": {"relaxation_and_ground_state": ["The learned potential PET-MAD, first guess at the structure, which DFT may not use (18 atoms): 10 s on 4 vCPUs (AMD EPYC).", "r²SCAN single point (18 atoms, 36 k-points, spin-polarised): 22 s on 4 vCPUs (AMD EPYC).", "r²SCAN single point (18 atoms, 147 k-points): 11 s on 16 vCPUs (AMD EPYC).", "r²SCAN relaxation (18 atoms, 36 k-points, 5 steps): 10 s on 16 vCPUs (AMD EPYC).", "r²SCAN single point with band energies (18 atoms, 36 k-points, bands at 80 k-points): 11 s on 16 vCPUs (AMD EPYC).", "r²SCAN single point with band energies (18 atoms, 36 k-points, bands at 5 k-points): 12 s on 4 vCPUs (AMD EPYC).", "Together these used 11 vCPU-minutes."]}}